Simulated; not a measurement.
{"material": "amorphous SiO₂/largely crystalline HfO₂ with an oxide layer of 50% Lu and 50% Nb, at 3.6×10¹⁴ cations/cm²", "family": "thinner and thicker dipole layers between amorphous silica and largely crystalline hafnia", "design": {"dopant": "Lu", "codopant": "Nb", "share": 50, "cations": 4}, "added_cations_1e14_per_cm2": {"Lu": 1.81, "Nb": 1.81}, "method": "Learned potentials made this structure. NEP89 quenched the two films, and PET-MAD relaxed them, and then, with every mass set to 25 u, melted the middle of the stack at 5000 K, held it at 3200 K for 4.5 ps, cooled it to 1400 K in 9 ps and then to 100 K, and relaxed it. r²SCAN at 500 eV (PAW, Γ point, dipole correction) then relaxed it for up to 12 steps, towards 0.12 eV/Å. Atoms tagged 0 stayed where the potentials put them, and those tagged 2 moved as one body. The undoped stacks' and crystalline oxides' values were calculated beforehand in the DFT code, with the same PAW files. A threshold shift is the vacuum step of a blank, which is the same stack with a layer of HfO₂, less this stack's. The blank's layer has as many cations as this one. What HSE06 adds to the blank is taken from a blank with eight. No cell was tested for whether bonds still join the silica to the hafnia.", "check_against_measurements": "At this dose the method failed its check. With La, Al and Y, mean shifts from the blank were 0.165 V off, where predicting no shift gives 0.166, though the three came out in the measured order. From the stack with no layer, which wasn't the check's zero, they were 0.05 V off. The measured values were interpolated or scaled from other doses, and the other elements and quantities are unchecked at this one. No measured shift was compared for Lu. No measured shift was compared for Nb.", "limits": "There is no silicon channel, gate metal or fixed charge, and the layer was put at the interface by hand. The potentials have no explicit long-range electrostatics. PET-MAD's energies favour large dipoles more than r²SCAN's do, so it probably exaggerates differences between layers. The slab's free faces can set its gap. The melt's height is fixed by an assumed volume for each oxide, which the added thickness mostly repeats.", "note": "This is one small glass. Its step scatters from glass to glass by 0.6 to 1.2 V, depending on the layer, so only the mean of many is a prediction. A state's shares are as the DFT code divides it among the atoms, and another division would give other shares.", "zero_of_the_shifts": "The blank only adds HfO₂ to HfO₂, which should shift nothing, yet its vacuum step lies 0.21 ± 0.05 V from that of the stack with no layer, for an unknown cause. So the zero of these shifts is unsure by about that much, and those from the blank were mostly more negative than the measured ones. This layer's mean shift is negative from the blank and positive from the stack with no layer, so the calculation doesn't show which way it moves a threshold.", "threshold_shift_of_all_cells_V": {"mean": -0.045, "standard_error": 0.076, "cells": 127, "mean_from_the_stack_with_no_layer": 0.175}, "r2SCAN": {"vacuum_step_hafnia_less_silica_eV": -1.233, "slab_gap_eV": 3.705, "highest_filled_state_shares": {"Si": 0.02, "O": 0.95, "Hf": 0.02, "Nb": 0.0, "Lu": 0.01}, "lowest_empty_state_shares": {"Si": 0.0, "O": 0.32, "Hf": 0.08, "Nb": 0.6, "Lu": 0.0}, "threshold_shift_V": -0.312, "largest_force_left_eV_per_angstrom": 0.072, "dopants": {"Lu": {"effective_coordination_number": 4.3, "oxygen_bond_angstrom": 2.171, "share_of_its_oxygens_on_Si": 0.56, "share_of_its_oxygens_on_Hf": 0.56}, "Nb": {"effective_coordination_number": 5.06, "oxygen_bond_angstrom": 1.95, "share_of_its_oxygens_on_Si": 0.18, "share_of_its_oxygens_on_Hf": 0.82}}, "Si_O_Si_bridges": 41, "oxygens_on_one_Si": 14, "O_O_bonds": 0}, "structure_from_the_learned_potentials": {"cell_angstrom": [10.5, 10.5, 28.0], "elements": "Si O Si Si Si O O O O Si O O Si O O O O O Si O O Si O O Si Si O Si O Si O O O O Si O O Si O Si O O O Si Si O Si Si Si O Si O O O Si O O O O O O O O Si O O O O O Si O O O Hf Hf Hf Hf Hf Hf O Hf O Hf O O O O O Hf Hf O O O O Hf O O O Hf O O O O O Hf O O O O Hf Hf Hf Hf O O O O O O O O Hf O Hf O O O Hf O O O O Hf O O O O Hf O Hf O O Hf O Nb O Lu Nb O O O O O O O Lu", "tags": "111101100011101111100011001001100010010001111001001111000110010000110111121221211111212122211222211112121211212212112211112112211122112222221222111111111111", "positions_angstrom": [[9.308, 8.913, 11.829], [8.268, 10.173, 11.761], [5.86, 6.647, 11.006], [2.214, 7.135, 9.477], [8.864, 7.868, 6.386], [10.044, 1.904, 11.948], [1.444, 5.891, 10.208], [5.533, 2.681, 6.724], [7.373, 4.471, 6.084], [2.384, 2.802, 8.939], [5.161, 7.403, 14.758], [9.27, 3.789, 10.349], [4.352, 2.951, 14.346], [10.433, 10.126, 8.615], [4.115, 9.843, 10.313], [8.724, 1.254, 9.799], [9.145, 8.144, 10.398], [3.325, 1.767, 9.721], [8.033, 7.443, 9.444], [9.747, 3.645, 5.435], [7.304, 3.575, 8.528], [9.928, 2.061, 5.815], [6.748, 6.433, 12.308], [8.789, 9.898, 17.198], [4.35, 5.27, 8.844], [6.373, 3.944, 7.234], [2.303, 8.168, 10.694], [0.784, 9.171, 7.602], [3.167, 4.187, 8.724], [1.45, 5.694, 11.859], [0.834, 4.183, 12.073], [6.188, 0.344, 5.705], [8.029, 0.079, 7.55], [1.421, 7.861, 8.288], [0.089, 3.198, 11.053], [2.064, 2.247, 7.476], [4.922, 0.519, 8.058], [5.882, 1.501, 12.287], [10.311, 8.581, 6.466], [8.949, 4.845, 6.216], [3.718, 6.763, 8.923], [0.58, 6.715, 12.718], [8.846, 8.167, 13.215], [8.56, 4.46, 9.087], [4.548, 0.729, 9.643], [1.906, 10.106, 6.919], [2.13, 1.106, 6.343], [8.609, 1.22, 11.42], [5.07, 1.144, 6.558], [5.334, 5.141, 7.575], [7.894, 10.415, 15.916], [4.773, 7.698, 11.702], [5.649, 1.309, 10.67], [8.094, 5.859, 9.676], [7.746, 10.481, 5.945], [3.649, 1.097, 5.759], [9.071, 6.394, 5.711], [5.24, 5.327, 10.238], [5.101, 2.794, 12.909], [9.815, 1.931, 7.444], [0.899, 1.515, 5.344], [5.48, 0.158, 13.182], [9.45, 4.824, 7.774], [9.256, 0.728, 8.383], [8.181, 7.773, 7.871], [7.981, 8.925, 5.505], [2.961, 5.788, 12.44], [7.447, 1.983, 12.225], [8.751, 1.072, 5.228], [3.6, 8.778, 11.393], [6.528, 7.74, 9.947], [1.053, 2.845, 9.82], [10.498, 6.124, 17.026], [7.045, 9.2, 22.343], [3.589, 6.291, 14.236], [8.795, 6.616, 21.244], [5.292, 1.365, 21.242], [3.567, 5.561, 18.618], [5.293, 6.614, 21.246], [4.251, 9.645, 16.141], [6.914, 5.245, 18.486], [10.251, 8.232, 15.75], [3.58, 10.334, 14.419], [7.229, 3.335, 17.845], [1.792, 10.495, 22.713], [0.485, 0.878, 16.834], [0.048, 5.208, 20.765], [1.753, 6.529, 19.056], [0.044, 9.203, 22.344], [1.793, 6.615, 21.249], [0.04, 10.457, 20.76], [7.204, 8.364, 18.192], [10.276, 8.354, 18.396], [3.542, 10.452, 20.758], [0.044, 3.951, 22.346], [7.045, 2.478, 20.954], [1.791, 2.801, 22.77], [2.067, 7.295, 15.043], [8.84, 7.638, 17.171], [3.161, 9.123, 12.892], [8.769, 6.046, 18.974], [8.795, 8.052, 22.771], [1.696, 1.137, 19.121], [5.293, 10.493, 22.715], [7.061, 10.285, 18.681], [0.045, 7.733, 20.954], [6.764, 0.746, 16.829], [5.44, 1.287, 19.018], [8.792, 10.494, 22.719], [5.462, 8.057, 16.864], [8.795, 1.365, 21.244], [3.544, 9.201, 22.342], [10.5, 10.362, 18.532], [1.793, 8.055, 22.772], [2.144, 4.196, 18.175], [8.762, 0.678, 14.837], [7.046, 10.451, 20.758], [3.543, 7.727, 20.957], [10.356, 3.21, 18.133], [8.787, 0.832, 19.202], [2.017, 9.346, 17.926], [0.18, 5.053, 18.661], [0.043, 2.485, 20.951], [3.505, 0.066, 18.414], [5.452, 2.629, 15.529], [7.045, 7.728, 20.955], [8.791, 5.243, 22.716], [0.548, 8.32, 13.898], [7.132, 8.989, 15.519], [5.363, 6.427, 19.141], [5.294, 2.801, 22.768], [3.54, 5.2, 20.762], [1.449, 7.626, 17.048], [4.924, 4.166, 17.995], [7.041, 5.202, 20.76], [3.543, 2.478, 20.955], [5.292, 5.242, 22.718], [3.542, 3.95, 22.346], [8.795, 2.802, 22.772], [1.791, 1.367, 21.24], [3.227, 1.779, 14.332], [5.294, 8.052, 22.769], [7.044, 3.949, 22.344], [1.793, 5.244, 22.725], [5.631, 2.486, 17.385], [7.042, 6.352, 16.845], [0.284, 1.26, 14.694], [1.477, 2.517, 17.331], [1.166, 2.994, 15.619], [5.062, 9.306, 18.501], [3.613, 6.924, 17.126], [3.83, 4.425, 14.736], [3.476, 1.788, 17.313], [0.248, 9.483, 12.236], [1.549, 10.094, 14.61], [6.655, 8.254, 13.425]]}, "structure_after_r2SCAN": {"cell_angstrom": [10.5, 10.5, 28.0], "elements": "Si O Si Si Si O O O O Si O O Si O O O O O Si O O Si O O Si Si O Si O Si O O O O Si O O Si O Si O O O Si Si O Si Si Si O Si O O O Si O O O O O O O O Si O O O O O Si O O O Hf Hf Hf Hf Hf Hf O Hf O Hf O O O O O Hf Hf O O O O Hf O O O Hf O O O O O Hf O O O O Hf Hf Hf Hf O O O O O O O O Hf O Hf O O O Hf O O O O Hf O O O O Hf O Hf O O Hf O Nb O Lu Nb O O O O O O O Lu", "tags": "111101100011101111100011001001100010010001111001001111000110010000110111121221211111212122211222211112121211212212112211112112211122112222221222111111111111", "positions_angstrom": [[9.365, 9.006, 11.697], [8.241, 10.22, 11.737], [5.896, 6.611, 10.994], [2.23, 7.166, 9.465], [8.864, 7.868, 6.386], [10.07, 1.957, 11.936], [1.406, 5.957, 10.163], [5.533, 2.681, 6.724], [7.373, 4.471, 6.084], [2.384, 2.802, 8.939], [5.311, 7.7, 14.606], [9.265, 3.819, 10.339], [4.432, 3.293, 14.09], [10.433, 10.126, 8.615], [4.367, 9.886, 10.377], [8.759, 1.275, 9.798], [9.114, 8.198, 10.316], [3.257, 1.696, 9.72], [8.0, 7.451, 9.424], [9.747, 3.645, 5.435], [7.304, 3.575, 8.528], [9.928, 2.061, 5.815], [6.819, 6.45, 12.276], [8.956, 10.201, 16.869], [4.35, 5.27, 8.844], [6.373, 3.944, 7.234], [2.408, 8.276, 10.604], [0.784, 9.171, 7.602], [3.167, 4.187, 8.724], [1.467, 5.743, 11.808], [0.815, 4.249, 12.056], [6.188, 0.344, 5.705], [8.029, 0.079, 7.55], [1.421, 7.861, 8.288], [0.092, 3.257, 11.03], [2.064, 2.247, 7.476], [4.922, 0.519, 8.058], [5.887, 1.797, 12.104], [10.311, 8.581, 6.466], [8.949, 4.845, 6.216], [3.718, 6.763, 8.923], [0.67, 6.849, 12.618], [9.007, 8.256, 13.093], [8.547, 4.475, 9.078], [4.578, 0.785, 9.621], [1.906, 10.106, 6.919], [2.13, 1.106, 6.343], [8.625, 1.269, 11.415], [5.07, 1.144, 6.558], [5.334, 5.141, 7.575], [8.054, 10.686, 15.59], [4.781, 7.636, 11.729], [5.68, 1.558, 10.497], [8.057, 5.87, 9.668], [7.746, 10.481, 5.945], [3.649, 1.097, 5.759], [9.071, 6.394, 5.711], [5.261, 5.313, 10.222], [5.139, 3.144, 12.625], [9.815, 1.931, 7.444], [0.899, 1.515, 5.344], [5.425, 0.494, 13.001], [9.45, 4.824, 7.774], [9.256, 0.728, 8.383], [8.181, 7.773, 7.871], [7.981, 8.925, 5.505], [3.002, 5.812, 12.263], [7.481, 2.129, 12.123], [8.751, 1.072, 5.228], [3.705, 8.811, 11.347], [6.499, 7.75, 9.942], [1.053, 2.889, 9.811], [10.62, 6.41, 16.691], [7.202, 9.472, 21.985], [3.751, 6.63, 13.927], [8.952, 6.888, 20.886], [5.45, 1.636, 20.884], [3.722, 5.804, 18.287], [5.45, 6.886, 20.888], [4.301, 10.006, 15.957], [7.081, 5.505, 18.157], [10.452, 8.563, 15.483], [3.675, 10.641, 14.205], [7.416, 3.639, 17.444], [1.949, 10.767, 22.355], [0.644, 1.169, 16.478], [0.205, 5.48, 20.407], [1.895, 6.792, 18.721], [0.201, 9.475, 21.986], [1.95, 6.886, 20.891], [0.197, 10.729, 20.402], [7.409, 8.647, 17.928], [10.415, 8.636, 18.089], [3.699, 10.724, 20.4], [0.201, 4.223, 21.988], [7.202, 2.75, 20.596], [1.948, 3.073, 22.412], [2.232, 7.541, 14.808], [9.0, 7.927, 16.842], [3.268, 9.147, 12.852], [8.919, 6.314, 18.647], [8.952, 8.324, 22.413], [1.861, 1.437, 18.75], [5.45, 10.765, 22.357], [7.236, 10.576, 18.344], [0.202, 8.005, 20.596], [6.916, 1.032, 16.47], [5.606, 1.572, 18.657], [8.949, 10.766, 22.361], [5.623, 8.247, 16.696], [8.952, 1.637, 20.886], [3.701, 9.473, 21.984], [10.665, 10.648, 18.183], [1.95, 8.326, 22.415], [2.284, 4.494, 17.8], [8.892, 0.918, 14.473], [7.203, 10.723, 20.4], [3.7, 7.999, 20.599], [10.51, 3.482, 17.814], [8.946, 1.138, 18.852], [2.137, 9.63, 17.641], [0.315, 5.323, 18.312], [0.2, 2.757, 20.593], [3.68, 0.341, 17.994], [5.598, 2.948, 15.197], [7.202, 7.999, 20.597], [8.948, 5.515, 22.358], [0.743, 8.558, 13.664], [7.324, 9.234, 15.257], [5.528, 6.753, 18.75], [5.451, 3.073, 22.41], [3.697, 5.472, 20.404], [1.602, 7.894, 16.8], [5.108, 4.423, 17.748], [7.198, 5.473, 20.402], [3.7, 2.75, 20.597], [5.449, 5.514, 22.36], [3.699, 4.221, 21.988], [8.952, 3.074, 22.414], [1.948, 1.638, 20.882], [3.323, 2.103, 14.097], [5.451, 8.324, 22.411], [7.201, 4.221, 21.986], [1.95, 5.516, 22.367], [5.813, 2.77, 17.043], [7.184, 6.644, 16.534], [0.401, 1.596, 14.347], [1.63, 2.806, 16.984], [1.267, 3.325, 15.292], [5.249, 9.594, 18.223], [3.754, 7.214, 16.862], [3.982, 4.78, 14.527], [3.647, 2.119, 16.977], [0.308, 9.623, 11.949], [1.653, 10.421, 14.252], [6.844, 8.369, 13.264]]}, "run_times": ["melt and quench of 2 cells with the learned potential PET-MAD, 64 runs (156 atoms): 2,317 to 8,830 s each on 4 vCPUs (AMD EPYC, Intel Xeon).", "r²SCAN relaxation, 128 runs (156 atoms): 82 to 700 s each on 16 vCPUs (AMD EPYC, Intel Xeon).", "HSE06 single point, 4 runs (156 atoms): 394 to 645 s each on 16 vCPUs (AMD EPYC, Intel Xeon)."]}